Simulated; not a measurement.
{"formula": "SrPt12B6", "space_group": "R-3m", "property": "orbital make-up of the electronic states", "method": {"name": "r²SCAN, with Löwdin's projections of the states", "program": "our DFT code", "known_error": "In our tests on 61 crystals, our DFT code and VASP agreed within 0.05 eV on a centre and 1 point on a share nine times in ten, but another choice of orbitals often changes a share by 10 to 60% of itself, and typically moves a centre by 0.1 eV, or by 0.3 for an early metal's d and 0.7 for a metal's p."}, "notes": ["Our DFT code projects the states on free atoms' orbitals, made orthogonal by Löwdin's method, and our own script averages over energy, so counts and shares are approximate.", "A shell's centre is the mean energy of the middle 80% of its filled states, over all its element's atoms, and its marks are the means around their 10% and 90% points. Its count includes its share of the bonds, so a formally empty shell has one too.", "Energies are from the Fermi level, and states are counted down to −12 eV, or −17 for B 2p. A shell may have gaps between its marks, so its centre is a mean and needn't be a level. Weight in a distant band can pull a mark far out, and the centre too.", "Densities of states are of both spins, and are converged to about 5%, except beside narrow peaks and in dips. Those at the Fermi level are averaged over about 0.1 eV, so beside a steep edge they take in its tail.", "The rest of the states lies in shells that aren't named, such as most elements' outer s, or in no orbital, as between the atoms. Most metals' empty p shells aren't projected on, so their neighbours' counts and shares take in part of that weight.", "The empty d shell of Sr is projected on for the shares, and not for the counts.", "The d shell of Sr is wide enough to take in part of the neighbours' states, so its weight at the Fermi level can be too high.", "These states are calculated without spin–orbit coupling, which would split Pt 5d."], "values": {"filled_shells": {"Pt 5d": {"electrons_per_atom": 8.9, "centre_eV": -3.95, "lower_mark_eV": -7.0, "upper_mark_eV": -1.4}, "B 2p": {"electrons_per_atom": 2.5, "centre_eV": -5.31, "lower_mark_eV": -7.8, "upper_mark_eV": -1.5}}, "states_at_the_fermi_level_per_eV_per_atom": 0.3, "mean_states_per_eV_per_atom_in_ranges_from_the_fermi_level": {"−1.5 to 0 eV": 0.48, "−0.3 to 0 eV": 0.35, "0 to 0.3 eV": 0.3, "0 to 1.5 eV": 0.29}, "shares_at_the_fermi_level_percent": {"Pt 5d": 62, "B 2p": 21, "Sr 4d": 2, "the rest": 15}, "states_at_the_fermi_level_per_eV_per_atom_of_its_element": {"Sr 4d": 0.11, "Pt 5d": 0.29, "B 2p": 0.19}}, "structure": {"cell": {"a": 11.025, "c": 8.018}, "sites": [["Sr", "3a", 0, 0, 0], ["Pt", "18g", 0.3768, 0, 0.5], ["Pt", "18h", 0.0965, 0.9035, 0.3757], ["B", "18h", 0.1181, 0.8819, 0.6693]], "relaxed_in": "r²SCAN", "starting_structure": "a calculated one from the Alexandria database"}, "ground_state": {"method": "r²SCAN", "program": "our DFT code", "energy_above_hull_meV_per_atom": 83, "magnetic_order": "none"}, "notes_on_the_results": {"notes": ["Within 1.5 eV of the Fermi level the density of states, per eV and atom and averaged over about 0.1 eV, is highest (0.94) at the lower end of that range. Within 1.5 eV of the Fermi level it is lowest (0.23) at +0.85 eV."]}, "run_times": {"this_property": ["Our DFT code, r²SCAN single point with density of states, 2 runs (19 atoms, 6×6×6 k-mesh, 11×11×11 k-mesh for the density of states): 61 to 79 s each on 16 vCPUs (Intel Xeon).", "Of these, the runs added for the analysis of the shells (methods run: r²SCAN) used 16 vCPU-minutes.", "Of these, the runs added for the analysis of the Fermi level (methods run: r²SCAN) used 21 vCPU-minutes.", "A calculation may also rest on runs that weren't added for it."]}}